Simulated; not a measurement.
{"formula": "ScPdSb", "space_group": "F-43m", "property": "point defect", "of": {"defect": "Sn on Sb's site"}, "method": {"name": "r²SCAN supercell at one k-point, searched from several starting structures in PBEsol, corrected for its size, and set against HSE06's band edges", "program": "VASP 6.6.1, with our DFT code for the band edges and the permittivity, and pydefect 0.10.1 for the correction", "known_error": "Twenty-four acceptors' levels were 0.26 eV from measured ones on average, and mostly too deep; formation energies were 0.5 eV off for Schottky and Frenkel pairs, nearly all in halides, and a like calculation of neutral oxygen vacancies was 0.8 eV off."}, "notes": ["Charges from +1 to −1 were calculated, in a supercell of 48 atoms whose images lie 11.0 Å apart. There, at one mean-value k-point, away from Γ, VASP relaxed eight defect structures with PBEsol, and then, with r²SCAN, the best at each charge that the defect held. A relaxation stops, often at its first step in the second functional, once it is predicted to gain under 4 meV more in the first or 8 meV in the second, and that gain is counted. One that runs out of steps may have up to 50 meV left. The size correction (after Kumagai and Oba) uses a static permittivity of 19.4.", "This method can miss carriers that trap themselves on low-spin Co in its oxides, so it may miss one on Pd here, and a shallow level may in truth be deep.", "Only the nearest neighbours are listed, so longer bonds may be left out."], "caution": "Some of these results are doubtful; see the notes after them.", "values": {"host_band_gap_eV": 0.47, "stable_charges": [0, -1], "transition_levels": [{"charges": "0/-1", "above_valence_band_eV": 0.02, "below_conduction_band_eV": 0.45, "kind": "shallow acceptor"}], "formation_energy_with_fermi_level_at_valence_band_top_eV": {"0": -0.34, "-1": -0.33}, "formation_energy_with_fermi_level_in_mid_gap_eV": -0.56, "growth_for_these_energies": {"favours_the_defect": "most", "chemical_potentials_from_elements_at_0_K_eV": {"Sn": 0.0, "Sb": -0.79}, "in_equilibrium_with": ["solid ScPdSn from the Materials Project"]}}, "structure": {"cell": {"a": 6.342}, "sites": [["Sc", "4a", 0, 0, 0], ["Pd", "4c", 0.25, 0.25, 0.25], ["Sb", "4b", 0.5, 0.5, 0.5]], "relaxed_in": "r²SCAN", "starting_structure": "a calculated one from the Materials Project"}, "ground_state": {"method": "r²SCAN", "program": "our DFT code", "energy_above_hull_meV_per_atom": 0, "magnetic_order": "none"}, "notes_on_the_results": {"notes": ["Its formation energy is below zero at every Fermi level, so either the crystal takes up this defect in bulk, or a competing phase that would limit it isn't listed.", "Aligned by the mean electrostatic potential, HSE06's valence-band top lies 0.02 eV below r²SCAN's, and its conduction-band bottom 0.10 eV above r²SCAN's, whose gap is 0.34 eV with the supercell's settings. These values leave out spin–orbit coupling, which narrows the ground state's gap by 0.06 eV. Unless it is said below, a deep level stays put while those edges move, so its depth changes by that edge's shift.", "The level (0/−1) is shallow: no deeper state of its hole was found by a search that began in PBEsol, and a hydrogen-like model with a calculated band mass of 0.56 free-electron masses binds it by roughly 0.02 eV.", "At a charge of −1, it has 4 Pd at 2.76 Å and 6 Sc at 3.14 Å, where Sb had 4 Pd at 2.75 Å and 6 Sc at 3.17 Å.", "The remaining notes are on the crystal's structure and ground state.", "Without spin–orbit coupling, a narrow gap in r²SCAN of a compound of Sb, Te, Hg or Tl can be too wide as well as too narrow."]}, "run_times": {"this_property": ["Our DFT code, r²SCAN single point (3 atoms, 5×5×5 k-mesh): 5 s on 4 vCPUs (AMD EPYC).", "Our DFT code, HSE06 single point with band energies (3 atoms, 6×6×6 k-mesh, bands at 1 k-point): 17 s on 16 vCPUs (AMD EPYC).", "Our DFT code, r²SCAN single point with band energies (3 atoms, 7×7×7 k-mesh, bands at 4 k-points): 6 s on 4 vCPUs (AMD EPYC).", "Our DFT code, r²SCAN DFPT Γ-point phonons, permittivity and Born charges with their ground state (3 atoms, 7×7×7 k-mesh, further k-points of its own for the field's response): 25 s on 4 vCPUs (AMD EPYC).", "pydefect, finite-size charge corrections, 7 runs: 2 to 3 s each on 4 vCPUs, summing to 17 s.", "Its runs, timed or not, include those on the perfect crystal, and any on an element, but not those behind its hull of competing phases."]}}